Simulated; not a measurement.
{"formula": "RbNpCl2F6", "space_group": "Immm", "property": "a calculation that gave no result", "of": {"calculation": "a fit to the energies of spin orders", "settings": {"transition": "Curie"}}, "method": {"name": "a fit to the energies of spin orders, for the crystal as relaxed in r²SCAN+rVV10", "program": "The DFT code for the ground state"}, "notes": ["The remaining notes are on the crystal's structure and ground state.", "A partly filled 5f shell has several states in r²SCAN, and a calculation can end in one that is up to 0.1 eV per atom above the lowest, with another gap and another ranking of the magnetic orders.", "The ground state's moments on neptunium are the spins alone, without the orbital moments that spin–orbit coupling brings. The real moments on neptunium, and their order, may be quite different, or they may vanish.", "r²SCAN puts the filled 5f levels of neptunium too high and the empty ones too low, so the real gap may be much wider than r²SCAN's, as it was by 1.5 to 2 eV in our tests of three dioxides.", "r²SCAN+rVV10 can choose the wrong magnetic order, or give one to a crystal that really has none."], "caution": "The crystal's structure or ground state is in some doubt; see the notes after the results.", "structure": {"cell": {"a": 6.371, "b": 7.842, "c": 9.573}, "sites": [["Rb", "2a", 0, 0, 0], ["Np", "2c", 0.5, 0.5, 0], ["Cl", "4j", 0.5, 0, 0.1044], ["F", "4i", 0, 0, 0.2816], ["F", "8n", 0.2633, 0.3215, 0]], "relaxed_in": "r²SCAN+rVV10", "starting_structure": "a calculated one from the Alexandria database"}, "ground_state": {"method": "r²SCAN+rVV10", "program": "dft", "energy_above_hull_meV_per_atom": 77, "magnetic_order": "ferromagnetic", "kind_of_order_is_decided_in_this_method": false}, "notes_on_the_results": {"notes": ["The calculation in r²SCAN+rVV10 gave no ordering temperature. The couplings were to be fitted to the energies of collinear orders. 11 runs were made, in cells of up to 40 atoms, of which 3 are left out, for moments that changed their sizes or directions. The k-meshes have 12 to 24 points. That leaves too few to fix the couplings, so there are no values. Spins that turn over or change size with their order don't follow a Heisenberg model.", "The remaining notes are on the crystal's structure and ground state.", "The crystal's relaxation began in space group Pmmn with 20 atoms in the primitive cell, and ended within 0.03 Å of the higher symmetry of space group Immm.", "The crystal's strongest bonds, judged by their lengths, formed layers before its relaxation, and now form a three-dimensional network.", "The magnetic order is undecided, since the lowest states are too close to rank with confidence."]}, "run_times": {"this_calculation": ["r²SCAN+rVV10 single point, 17 runs (40 atoms, spin-polarised): from 43 s to 3.6 min (both of those: 12 k-points) on 16 vCPUs (Intel Xeon), summing to 36 min.", "r²SCAN+rVV10 single point, 4 runs (20 atoms, 24 k-points, spin-polarised): 2.5 to 4.0 min each on 4 vCPUs (Intel Xeon), summing to 14 min.", "Together these used 10 vCPU-hours."]}}